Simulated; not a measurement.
{"guest": "Si", "face": "tetragonal MoSi₂(112)", "about": "Si in place of Mo, from the face inwards. That bears on whether it gathers at the face of a growing film of MoSi2, or is buried in it. The face was cut from the crystal with a = 3.22, c = 7.87 Å, with Si outermost. Its outer atoms shift off their symmetric places, in patterns that lie within 0.02 eV a cell of one another.", "method": "Plane-wave PAW DFT in VASP 6.6.1, with its usual datasets at 450 eV. rev-vdW-DF2 made the structures, from the proposals of the learned potential PET-MAD. RPBE, BEEF-vdW and r²SCAN+rVV10 are single points on those, with all lengths scaled to each one's own lattice. The face is an ideal one, in a small cell with no other defect, and energies are electronic unless they say otherwise. The slab is Mo20Si48, 10.3 Å thick with its lowest 20 atoms held, in a cell of 0.83 nm² by 24 Å. Its k-mesh is 3×2 shifted for structures and 4×4 shifted for energies, which are extrapolated from a Gaussian smearing of 0.2 eV, and have a dipole correction. The slab's runs have no spin, and each state was tested for a magnet from one start in rev-vdW-DF2. As the clean slab relaxed, an atom moved by 0.34 Å from the ideal cut. Against rev-vdW-DF2's, lengths are +0.5% in RPBE, +0.0% in BEEF-vdW, -0.5% in r²SCAN+rVV10. The guest is counted from solid Si, and the atom that it replaces from solid Mo, which needn't be in equilibrium with this compound.", "search": "One Mo atom was replaced in each of 3 of its planes. At each site, PET-MAD relaxed 32 starts up to 1.5 Å off the site, and DFT the lowest one or two that stayed within 2.4 Å of it and left the other atoms on theirs. Any structure in which whole planes of the film had slid was set aside, even if lower, since these values are for the unfaulted film. The guest may be lower between the atoms, on top of the face, or where a neighbour has filled the site, none of which is sought here, and nor is any barrier.", "known_errors": ["Our check against measurements, mostly quoted ones, had only lone atoms in pure metals, with no halogen and only two on a lattice site. It added the interstitials' zero-point energies. For the deepest H's energy against the enthalpy of solution in the bulk, in 14 cases (H), rev-vdW-DF2 was off by a mean 0.11 eV (24% of their mean size), and by 21% in the changes between them, which met our mark. The first figure is 42% in RPBE, 52% in BEEF-vdW and 23% in r²SCAN+rVV10. For the face's state against the deepest, beside the enthalpy of segregation, in 15 cases (C, S, Si and H), rev-vdW-DF2 was off by a mean 0.29 eV (23% of their mean size), and by 56% in the changes between them, which missed our mark. The first figure is 25% in RPBE, 25% in BEEF-vdW and 30% in r²SCAN+rVV10. Those on a lattice site were off by 0.70 eV (50%) and 0.75 eV (79%), against measurements that we had marked beforehand as weak.", "In random samples, the differences between a case's states and tops moved by a mean 0.01 eV (1% of their mean size) and at most 0.10 eV, in 174 cases, with two more k-points each way in rev-vdW-DF2. Lone atoms' formation energies then moved by a mean 0.01 eV (1% of their mean size) and at most 0.14 eV, in 171 cases. The Bader charges' grid wasn't tested.", "Our DFT code, a second code with its own datasets, differed on the energies between states and tops by a mean 0.02 eV (1% of their mean size) and at most 0.14 eV, in 122 cases, and in r²SCAN+rVV10 by a mean 0.02 eV (1% of their mean size) and at most 0.15 eV, in 122 cases. It didn't repeat the formation energies.", "On lattice sites, a larger slab moved those differences in rev-vdW-DF2 by a mean 0.11 eV (13% of their mean size) and at most 0.53 eV, in 18 cases, and the formation energies by a mean 0.09 eV (5% of their mean size) and at most 0.59 eV, in 20 cases.", "Between the atoms, a larger slab moved those differences in rev-vdW-DF2 by a mean 0.08 eV (4% of their mean size) and at most 0.37 eV, in 9 cases, and the formation energies by a mean 0.05 eV (4% of their mean size) and at most 0.20 eV, in 9 cases.", "With three times the starts, on the same potential, 1 of 119 states and 1 of 15 tops were new or over 0.05 eV lower."], "sites": [{"site_under_the_outermost_atoms_Å": 1.1, "the_guest_lies": "beside or over the vacancy, rather than in it", "formation_energy_eV": {"rev-vdW-DF2": 3.07, "RPBE": 3.13, "BEEF-vdW": 3.21, "r²SCAN+rVV10": 3.54, "range": "0.47 eV, 15% of their mean size", "signs": "agree"}, "energy_over_that_at_5.0_Å_eV": {"rev-vdW-DF2": -0.96, "RPBE": -0.89, "BEEF-vdW": -0.95, "r²SCAN+rVV10": -1.09, "range": "0.20 eV, 21% of their mean size", "signs": "agree"}, "in_rev-vdW-DF2": {"move_off_the_site_Å": 1.31, "height_over_the_clean_face's_outermost_atoms_Å": -0.34, "nearest_neighbours_Å": {"Si": [2.37, 2.47, 2.49, 2.56, 2.61]}, "bader_charge_e": -0.1, "largest_move_of_a_film_atom_Å": 1.22, "it_and_its_neighbours_Å": "Si 0.00 0.00 -0.34; Si 0.22 2.03 0.88; Si 1.52 -1.93 -0.60; Si 0.22 1.41 -2.37; Si -2.09 0.19 -1.80; Si -1.88 -1.81 -0.43"}}, {"site_under_the_outermost_atoms_Å": 3.1, "the_guest_lies": "in the site", "formation_energy_eV": {"rev-vdW-DF2": 3.33, "RPBE": 3.32, "BEEF-vdW": 3.44, "r²SCAN+rVV10": 3.81, "range": "0.49 eV, 14% of their mean size", "signs": "agree"}, "energy_over_that_at_5.0_Å_eV": {"rev-vdW-DF2": -0.7, "RPBE": -0.7, "BEEF-vdW": -0.72, "r²SCAN+rVV10": -0.82, "range": "0.12 eV, 16% of their mean size", "signs": "agree"}, "in_rev-vdW-DF2": {"move_off_the_site_Å": 0.45, "height_over_the_clean_face's_outermost_atoms_Å": -3.51, "nearest_neighbours_Å": {"Si": [2.37, 2.39, 2.5, 2.57, 2.65, 2.65], "Mo": [2.82, 2.82]}, "bader_charge_e": -0.2, "largest_move_of_a_film_atom_Å": 0.67, "it_and_its_neighbours_Å": "Si 0.00 0.00 -3.51; Si 0.00 0.11 -1.14; Si 0.00 0.06 -5.90; Si 0.00 -2.31 -4.45; Si 0.00 2.43 -4.34; Si -2.33 1.25 -3.64; Si 2.33 1.25 -3.65; Mo 2.20 -1.01 -4.95; Mo -2.20 -1.01 -4.95"}}, {"site_under_the_outermost_atoms_Å": 5.0, "the_guest_lies": "in the site", "formation_energy_eV": {"rev-vdW-DF2": 4.03, "RPBE": 4.02, "BEEF-vdW": 4.16, "r²SCAN+rVV10": 4.63, "range": "0.61 eV, 14% of their mean size", "signs": "agree"}, "in_rev-vdW-DF2": {"move_off_the_site_Å": 0.36, "height_over_the_clean_face's_outermost_atoms_Å": -4.71, "nearest_neighbours_Å": {"Si": [2.51, 2.54, 2.68, 2.69, 2.7, 2.71, 2.71, 2.74, 2.93, 2.98], "Mo": [2.91, 2.92]}, "bader_charge_e": -0.04, "largest_move_of_a_film_atom_Å": 0.39, "it_and_its_neighbours_Å": "Si 0.00 0.00 -4.71; Si 0.00 2.23 -3.56; Si 0.00 -0.14 -2.18; Si 0.00 -2.45 -3.63; Si -2.34 -1.28 -4.35; Si 2.34 -1.28 -4.35; Si -2.34 0.96 -5.70; Si 2.34 0.96 -5.70; Si 0.00 2.17 -6.40; Mo 2.22 0.96 -3.10; Mo -2.23 0.97 -3.10; Si 0.00 -0.16 -7.64; Si 0.00 -2.43 -6.44"}}], "doubts": ["Some of these results are doubtful; see the notes after them."], "notes_on_the_results": {"doubts": ["The state at 1.1 Å has one of the film's atoms 1.2 Å off its site, so its energy includes that rearrangement."]}, "run_times": ["rev-vdW-DF2 single points on a crystal at several volumes in VASP, 3 runs (1 to 3 atoms): 353 to 444 s each on 16 vCPUs (AMD EPYC).", "RPBE single points on a crystal at several volumes in VASP, 3 runs (1 to 3 atoms): 23 to 72 s each on 16 vCPUs (AMD EPYC).", "BEEF-vdW single points on a crystal at several volumes in VASP, 3 runs (1 to 3 atoms): 395 to 454 s each on 16 vCPUs (AMD EPYC).", "r²SCAN+rVV10 single points on a crystal at several volumes in VASP, 3 runs (1 to 3 atoms): 94 to 568 s each on 16 vCPUs (AMD EPYC).", "a search with the learned potential PET-MAD, 4 runs (68 atoms): 56 to 128 s each on 16 vCPUs (AMD EPYC).", "rev-vdW-DF2 relaxation of a slab in VASP, with the learned potential PET-MAD choosing the steps, 7 runs (68 atoms): 604 to 970 s each on 16 vCPUs (AMD EPYC, Intel Xeon).", "rev-vdW-DF2 single point on a slab in VASP, with Bader's charges by critic2, 5 runs (68 atoms): 553 to 843 s each on 16 vCPUs (AMD EPYC).", "RPBE, BEEF-vdW and r²SCAN+rVV10 single points on a slab in VASP, 4 runs (68 atoms): 2,379 to 3,927 s each on 16 vCPUs (AMD EPYC, Intel Xeon).", "rev-vdW-DF2 test for spin in VASP, 4 runs (68 atoms): 967 to 1,301 s each on 16 vCPUs (AMD EPYC)."]}